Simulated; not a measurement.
{"property": "capture of carriers at a defect's level", "host": "SiGe, ordered as zinc blende (the real alloy is random)", "formula": "SiGe", "space_group": "F-43m", "defect": "Cd on a site of Si", "symbol": "Cd_Si", "level": "(0/-1)", "series": ["Capture at the levels of Cd_Si in SiGe, ordered as zinc blende (the real alloy is random)", "Capture at the (0/-1) level of Cd_Si in SiGe, ordered as zinc blende (the real alloy is random), alone and with a neighbouring defect", "Capture at the (0/-1) level of defects on a site of Si in SiGe, ordered as zinc blende (the real alloy is random)", "Capture at the (0/-1) level of Cd on a group-IV site, in several hosts"], "method": "Every value is calculated by DFT, and not measured, in our plane-wave PAW DFT code. Each is under its method's name: the screened hybrid HSE06; DD-r²SCAN, which is r²SCAN with a share of 1/ε∞ = 0.081 of unscreened exact exchange; the middle-range hybrid HISS; or plain r²SCAN, whose gap is too narrow. The cell has 216 sites, on r²SCAN's lattice, with a shifted 2×2×2 k-mesh and smooth cutoffs centred on 360 eV (HSE06 and HISS) and 390 eV (DD-r²SCAN and r²SCAN). The defect's runs and the band edges take large frozen cores for Ge. Each charge's start came from a search of many sites, shapes and spins in r²SCAN and HSE06. HSE06 relaxed those starts. To find two states that a downhill path joins, one charge's structure is then given the other charge and relaxed. Each method relaxed both states at those spins, and followed each along the line through the minima, with closed shells kept unpolarised. Lower electronic states were searched for at both minima's structures, and not at the other points. The points take a looser SCF tolerance than the default, which moved a test's energy by under 0.2 meV. Where the carrier leaves its orbital on the defect, the difference of the two curves is extended as a straight line. Levels have Kumagai and Oba's correction (Phys. Rev. B 89, 195205), and count from that method's own band edges. Cross-sections follow Alkauskas, Yan and Van de Walle (Phys. Rev. B 90, 075202), on each method's anharmonic curves. All take HSE06's electron–phonon coupling with the bands within 26 meV of the edge, uncorrected for the cell's charge, and a point charge's Sommerfeld factor at HSE06's harmonic mean mass. That analysis is by our own code. There is no spin–orbit coupling, dispersion term, vibrational entropy or narrowing of the gap by vibrations.", "lab_check": {"result": "This kind missed most of the marks that were set before it was compared with measurements. Only its levels passed. The figures are HSE06's, mostly for Si, Ge and GaN, and no gate oxide or silicon nitride was checked.", "levels": "Passed in HSE06 and DD-r²SCAN, and missed in the other two. 55 of 57 were found, and missed by 0.13 eV on average (10% of the gap), and by up to 0.67. DD-r²SCAN's missed by 0.13, HISS's by 0.18 and r²SCAN's by 0.28. Differences within a host missed by 0.14 eV, which is 90% of their mean size, though those over 0.2 eV had the right sign in 93% of pairs. The only three in oxides (Ga₂O₃ and ZnO) were all about 0.4 eV too shallow (34 to 71% of their depth). HSE06's gaps of GaN and AlN are 8% too narrow, and the other hybrids' 5 to 16% too wide. Oxides' gaps may be further off.", "relaxation_energies": "Missed. 20 were too large by 0.17 eV on average (53% of the measured mean), as an offset and not a factor, and the other hybrids' were larger still. In GaN about 0.07 eV of that comes from how the measured ones are defined. Changes within a host were good to 28%, and those over 0.1 eV had the right sign in 96% of pairs. Ten phonon energies were 37% too low, largely as they leave out the ions beyond the cell.", "light": "Missed. All 16 energies were too low, by 0.45 eV on average (17%; DD-r²SCAN's missed by 12% and HISS's by 11%) and by up to 1.3 in ZnO, though changes over 0.2 eV within a host all had the right sign. Ten widths in GaN were within 11% on average, but their order was unreliable.", "cross_sections": "Missed badly. 30 of 44 got a value. The 16 that release under three times their relaxation energy were off by a median factor of 10, and by up to 10⁵. The other 14 were off by a median factor of about 6,000, and by up to 10¹⁰ or more, nearly all too low, as were all 7 at attractive centres.", "barriers": "Missed. The cross-sections' own had a value for only 11, which missed by 0.02 eV on average, or as much as their size. Of the 16 classical barriers on the curves, 8 were under 0.1 eV, and the rest were 0.12 to 2.3 eV. So a high barrier or a small cross-section here doesn't show that the real capture is slow."}, "known_error": "A random sample, of 69 levels of 25 defects, was repeated in HSE06 in a cell about twice as large, at one k-point. In gaps over 2 eV the levels moved by 0.3% of the gap on average, the relaxation energies by 1.5% of their mean and the barriers by 5% of theirs. In narrower gaps those were 1.3%, 7% and 27%, the last mostly in a few cases. Cross-sections typically moved under twofold, but at worst by over 10⁵ (in Ge). By the later, fuller set of those repeats, about one in nine distances between the minima, and one in seven Huang–Rhys factors, moved by 10% or more. Searching 26 crossings in all coordinates changed their barriers by about 20% of their mean, and lowered 5 by over 0.1 eV. In a small cell, VASP's HSE06 repeated 172 sums of the two relaxation energies to 0.3% of their mean in the wider gaps, and to 0.5% in the narrower. In one more it ended in another electronic state, and was 55% higher. A barrier that rests on an extended curve is rough. Searching 47 defects again, with three times the random moves, found a state that was over 0.1 eV lower at 5 of their 154 stable charges (3%), all in oxides.", "definitions": "Q is the mass-weighted distance along the straight line from the higher charge's minimum (x = 0) to the lower's (x = 1). A charge's relaxation energy is its energy at the other's structure above its own minimum. Its phonon energy is from the cell's curvature along Q about that minimum, and its Huang–Rhys factor counts the phonons in its relaxation. A barrier on the curves is the least classical energy at which the two states meet, with the carrier at its band's edge. Tunnelling or a crossing off the line can make a real activation energy far lower, and a repulsive centre's field adds to it. Marcus's is (released − λ)²/4λ, for the mean relaxation energy λ, where the two are within twofold. A capture is inverted if it releases more than the final charge's relaxation energy. Light's energies are vertical ones, between the level and that band's edge. They're given where they lie in the gap and both charges keep the carrier on the defect, and don't show that it glows. A width is at half height, for a Gaussian. It takes one vibration along the line for all those in the cell, and so is narrower than they would give wherever soft and stiff ones both take part. A cross-section is for direct capture by many phonons alone, into one final structure, and is the coefficient over √(3kT/m), with the density-of-states mass. It leaves out capture through excited or hydrogen-like states, other vibrations, Auger capture and light, so a real one can be far larger. The carrier is taken to be in its band, though many oxides trap holes by themselves. A host's atom between the sites, with an empty site beside it, has sometimes just swung aside by about 1 Å, with its bonds whole. A small v is a vacancy.", "notes_with_values_in_HSE06_unless_they_name_another_method": ["Some of these results are doubtful; see the notes after them."], "band_gap_eV": {"HSE06": 1.09, "DD-r²SCAN": 1.1, "HISS": 1.35, "r²SCAN": 0.77}, "level_above_valence_band_eV": {"HSE06": 0.28, "DD-r²SCAN": 0.28, "HISS": 0.39, "r²SCAN": 0.22}, "distance_between_the_minima_u½Å": {"HSE06": 1.86, "DD-r²SCAN": 1.68, "HISS": 1.96, "r²SCAN": 0.95}, "longest_move_of_an_atom_Å": {"HSE06": 0.08, "DD-r²SCAN": 0.07, "HISS": 0.08, "r²SCAN": 0.04}, "states": [{"charge": 0, "net_spin_μB": 2, "structure_in_HSE06": "One Cd lies on a 4-fold site of Si, with 4 Ge at 2.51 to 2.61 Å.", "relaxation_is_a_rough_one_from_an_extended_curve_in": "HSE06", "relaxation_energy_eV": {"HSE06": 0.08, "DD-r²SCAN": 0.06, "HISS": 0.12, "r²SCAN": 0.04}, "phonon_energy_meV": {"HSE06": 14, "DD-r²SCAN": 13, "HISS": 16, "r²SCAN": 19}, "Huang_Rhys_factor": {"HSE06": 5.4, "DD-r²SCAN": 4.4, "HISS": 7.6, "r²SCAN": 2.0}}, {"charge": -1, "net_spin_μB": 1, "structure_in_HSE06": "One Cd lies on a 4-fold site of Si, with 4 Ge at 2.52 to 2.65 Å.", "relaxation_energy_eV": {"HSE06": 0.11, "DD-r²SCAN": 0.09, "HISS": 0.17, "r²SCAN": 0.04}, "phonon_energy_meV": {"HSE06": 18, "DD-r²SCAN": 18, "HISS": 20, "r²SCAN": 20}, "Huang_Rhys_factor": {"HSE06": 6.0, "DD-r²SCAN": 4.7, "HISS": 8.3, "r²SCAN": 2.0}}], "electron_capture": {"reaction": "Cd_Si(0) + e⁻ → Cd_Si(-1)", "centre": "neutral", "energy_released_eV": {"HSE06": 0.81, "DD-r²SCAN": 0.82, "HISS": 0.96, "r²SCAN": 0.56}, "barrier_rests_on_an_extended_curve_in": "HSE06, DD-r²SCAN, HISS and r²SCAN", "barrier_on_the_curves_eV": {"HSE06": "1.2 to 1.9, by where the extension begins", "DD-r²SCAN": "over 2.5", "HISS": 0.81, "r²SCAN": 1.32}, "Marcus's_barrier_eV": {"HSE06": 1.38, "DD-r²SCAN": 1.92, "HISS": 1.17, "r²SCAN": 1.76}, "emitted_light_eV": {"HSE06": 0.7, "DD-r²SCAN": 0.73, "HISS": 0.79, "r²SCAN": 0.52}, "its_width_at_0_K_eV": {"HSE06": 0.08, "DD-r²SCAN": 0.07, "HISS": 0.14}, "absorbed_light_that_frees_the_carrier_eV": {"DD-r²SCAN": 0.87, "HISS": 1.08, "r²SCAN": 0.59}, "direct_multiphonon_cross_section_at_300_K_cm²": {"DD-r²SCAN": "under 1e-24", "HISS": "under 1e-24", "r²SCAN": "under 1e-24"}, "in_HSE06": {"coupling_eV_per_u½Å": 0.0026, "coupling_taken_at": "Cd_Si(0)", "Sommerfeld_factor_at_300_K": 1.0}}, "hole_capture": {"reaction": "Cd_Si(-1) + h⁺ → Cd_Si(0)", "centre": "attractive", "energy_released_eV": {"HSE06": 0.28, "DD-r²SCAN": 0.28, "HISS": 0.39, "r²SCAN": 0.22}, "barrier_rests_on_an_extended_curve_in": "HSE06, DD-r²SCAN, HISS and r²SCAN", "barrier_on_the_curves_eV": {"HSE06": 0.21, "DD-r²SCAN": 0.41, "HISS": "0.2 to 0.3, by where the extension begins", "r²SCAN": 0.26}, "Marcus's_barrier_eV": {"HSE06": 0.1, "DD-r²SCAN": 0.15, "HISS": 0.11, "r²SCAN": 0.21}, "emitted_light_eV": {"DD-r²SCAN": 0.22, "HISS": 0.27, "r²SCAN": 0.18}, "its_width_at_0_K_eV": {"DD-r²SCAN": 0.06, "HISS": 0.08, "r²SCAN": 0.06}, "absorbed_light_that_frees_the_carrier_eV": {"HSE06": 0.39, "DD-r²SCAN": 0.37, "HISS": 0.56, "r²SCAN": 0.26}, "doubts_on_the_cross_section": "In HSE06 the capture releases over three times its relaxation energy, where one vibration gives far too little, and other routes usually take over. The coupling is that of one of several orbitals of nearly the same energy, so the carrier's own may differ. An attractive centre often captures much faster through its hydrogen-like states.", "direct_multiphonon_cross_section_at_300_K_cm²": {"HSE06": 1.6e-15, "DD-r²SCAN": 4.9e-17, "r²SCAN": 6.2e-16}, "its_range_among_the_hybrids_in_decades": 1.5, "in_HSE06": {"coupling_eV_per_u½Å": 0.025, "coupling_taken_at": "Cd_Si(0)", "Sommerfeld_factor_at_300_K": 5.4, "coefficient_at_300_K_cm³_per_s": 2.8e-08, "cross_section_cm²": {"150 K": 2.7e-16, "450 K": 4.6e-15}, "its_activation_energy_near_300_K_eV": 0.07}}, "agreement_between_methods": {"the_level_lies": {"in the gap's lower half": "HSE06, DD-r²SCAN, HISS and r²SCAN"}, "the_lower_barrier_on_the_curves_is": {"the hole's": "DD-r²SCAN and r²SCAN"}, "the_electron's_capture_is": {"inverted": "HSE06, DD-r²SCAN, HISS and r²SCAN"}, "the_hole's_capture_is": {"inverted": "HSE06, DD-r²SCAN, HISS and r²SCAN"}, "range_of_λ_among_the_hybrids_as_percent_of_its_mean": 69}, "atoms_in_HSE06": {"orbital_that_takes_the_carrier": "By Löwdin's projections at x = 0.5 and one k-point, which can make like atoms differ, it has 23% on Ge3 (mostly p), 10% on Ge4 (mostly p) and 6% on Ge1 (mostly p), and 17% on the half of the atoms that is furthest from the defect.", "bonds_and_near_distances_that_change_most_Å_from_0_to_-1": ["Ge3–Cd1 2.605 → 2.518", "Ge4–Cd1 2.606 → 2.519", "Ge2–Cd1 2.605 → 2.648", "Si1–Ge6 2.407 → 2.380", "Si2–Ge5 2.407 → 2.380", "Ge4–Si2 2.383 → 2.360"], "columns": "atom | place at x = 0, in Å from the defect's middle | move to x = 1, in Å | moments at x = 0 and 1, in μB", "nearest_atoms": ["Cd1 | 0.00 0.00 0.00 | -0.05 0.00 0.00 | 0.24 0.12", "Ge1 | 1.45 -1.45 1.45 | 0.03 0.03 -0.03 | 0.03 0.03", "Ge2 | 1.43 1.54 -1.54 | 0.04 -0.01 0.01 | 0.22 0.28", "Ge3 | -1.54 -1.43 -1.54 | 0.07 0.02 0.01 | 0.22 0.03", "Ge4 | -1.54 1.54 1.43 | 0.07 -0.01 -0.02 | 0.22 0.03", "Si1 | -0.02 -2.76 -2.81 | -0.04 -0.03 -0.03 | 0.04 0.00", "Si2 | -0.02 2.81 2.76 | -0.04 0.03 0.03 | 0.04 0.00", "Ge5 | -1.41 4.20 4.15 | 0.00 0.02 0.03 | 0.03 0.00", "Ge6 | -1.41 -4.15 -4.20 | 0.00 -0.03 -0.02 | 0.03 0.00"]}, "curves_in_HSE06": {"columns": "x | Q in u½Å | the cell's energy in eV above its own minimum, of Cd_Si(0) | of Cd_Si(-1). Brackets mark a point that the curve leaves out, as one charge's electrons are changing their state there or before it, and a dash one that wasn't obtained.", "points": ["-5.03 | -9.34 | 2.575 | –", "-3.70 | -6.86 | 1.392 | –", "-2.50 | -4.64 | 0.619 | –", "-1.32 | -2.46 | 0.162 | (0.368)", "0.00 | 0.00 | 0.000 | 0.109", "0.25 | 0.46 | 0.005 | 0.069", "0.50 | 0.93 | 0.019 | 0.032", "0.75 | 1.39 | 0.042 | 0.008", "1.00 | 1.86 | (0.072) | 0.000", "2.04 | 3.78 | (0.310) | 0.157", "3.00 | 5.58 | (0.807) | 0.614", "3.99 | 7.40 | (1.626) | 1.408", "5.01 | 9.31 | (2.836) | 2.604"]}, "host_crystal": {"primitive_cell_Å": ["2.7734 -2.7734 0.0000", "-2.7734 0.0000 -2.7734", "2.7734 2.7734 0.0000"], "supercell_matrix": [[3, 6, 3], [3, 0, 3], [3, 0, -3]], "nearest_image_Å": 16.6, "means_over_directions_in_HSE06": {"optical_permittivity": 12.37, "static_permittivity": 12.4}, "masses_of_one_band_and_valley_in_HSE06": {"electron": {"density_of_states": 0.33, "harmonic_mean": 0.26}, "hole": {"density_of_states": 0.46, "harmonic_mean": 0.16}}}, "notes_on_the_results": {"notes_with_values_in_HSE06_unless_they_name_another_method": ["Cd_Si(0) has parallel spins that are shared among several atoms, which a hybrid's single determinant may favour too much.", "In the search for starts Cd_Si(0) had another spin within 0.1 eV, so its spin is undecided.", "In r²SCAN Cd_Si(-1) has a partly filled level, so its values are less sure.", "In r²SCAN the carrier changes its orbital on the defect between the minima. The curves keep to one orbital, so barriers beyond that change are less sure."]}, "run_times": ["HSE06 relaxation and search for lower electronic states in our DFT code, 3 runs (216 atoms): 44 to 95 s each on one H100.", "HSE06 in our DFT code: both charges' relaxations, the points of both curves, and the searches for lower electronic states (216 atoms): 553 s on one H100.", "HSE06 relaxation of the perfect supercell, and band edges in the primitive cell, in our DFT code (216 atoms): 20 s on one H200.", "HSE06 electron–phonon couplings with the band edges in our DFT code (216 atoms): 436 s on one H100.", "DD-r²SCAN in our DFT code: both charges' relaxations, the points of both curves, and the searches for lower electronic states (216 atoms): 793 s on one H100.", "DD-r²SCAN relaxation of the perfect supercell, and band edges in the primitive cell, in our DFT code (216 atoms): 28 s on one H200.", "HISS in our DFT code: both charges' relaxations, the points of both curves, and the searches for lower electronic states (216 atoms): 516 s on one H100.", "HISS relaxation of the perfect supercell, and band edges in the primitive cell, in our DFT code (216 atoms): 24 s on one H200.", "r²SCAN in our DFT code: both charges' relaxations, the points of both curves, and the searches for lower electronic states (216 atoms): 10,335 s on 32 vCPUs (Intel Xeon).", "r²SCAN relaxation of the perfect supercell, and band edges in the primitive cell, in our DFT code (216 atoms): 45 s on 32 vCPUs (AMD EPYC)."]}